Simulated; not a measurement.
{"material": "Mg₀.₁₈₇₅Zn₀.₈₁₂₅O/Cd₀.₀₆₂₅Zn₀.₉₃₇₅O on Cd₀.₀₆₂₅Zn₀.₉₃₇₅O(0001)", "family": "junctions of wurtzite nitrides and oxides", "design": {"substrate": "Cd0.0625Zn0.9375O", "face": "0001", "first": "Mg0.1875Zn0.8125O", "second": "Cd0.0625Zn0.9375O"}, "junction": "Mg₀.₁₈₇₅Zn₀.₈₁₂₅O/Cd₀.₀₆₂₅Zn₀.₉₃₇₅O on Cd₀.₀₆₂₅Zn₀.₉₃₇₅O(0001)", "substrate": "Cd0.0625Zn0.9375O", "face": "0001", "method": "VASP. Each layer is strained to the substrate's lattice and relaxed in r²SCAN+rVV10. Its band edges are HSE06's, plus the shift that spin–orbit coupling gives the valence edge in r²SCAN. A superlattice of the two, relaxed in r²SCAN, lines them up. An alloy's conduction edge is the centre of its lowest unfolded valley.", "check_against_measurements": {"summary": "Against ten measured wurtzite junctions, all with GaN or ZnO as one side, changes in the barrier for holes were worse than predicting none. That comes from ScAlN on GaN, which missed a second-hand value (Jin et al., 2020, as quoted by Lonergan et al., 2026) by 0.79 eV. Our DFT code gives the same barrier within 0.01, and the cause is unchecked. Scandium was left out of these rules after that was seen. The other nine missed by 0.07 on average, where their measured barriers average only 0.11 and none is over 0.25, so they miss the bar too. Of four barriers for electrons, two came out at about half the measured value, and one at over twice it. Larger barriers are unchecked, and the gaps weren't scored.", "properties": {"barrier for electrons": {"bar": "missed, with only four measured junctions against the six needed, which were 0.18 eV off on barriers that average 0.33", "least_change_taken_as_resolved": "0.35 eV"}, "barrier for holes": {"bar": "missed, with an error in a change of 0.25 eV, or 0.09 without one junction with scandium, where predicting no change has 0.17 and the bar is half of that", "least_change_taken_as_resolved": "0.35 eV"}}, "failed": {"barrier for holes, counting one junction with scandium, which was then left out of the family": "an error in a change of 0.25 eV, against a bar of 0.09 and 0.17 for predicting no change"}}, "limits": "The atoms are at rest and the interfaces abrupt. Each layer is taken as coherent and uniform, whether or not it could be grown so. This method's gaps are mostly too small, by up to about 0.3 eV in cubic III–V compounds, 0.5 in cubic II–VI ones and 0.9 in ZnO, so it can close a narrow gap that is really open. On this polar face the layers' polarisation gives them fields. The barriers are the steps at the interfaces, without those. An alloy's small cell can split its top valence bands without any strain, which lifts its valence edge. The small cell also mixes the valleys, so the conduction edge can lie 0.3 eV above the cell's lowest level, and is then uncertain by about 0.1. The line-up is the mean over two cuts of the alloy's cell, of which the first is shown.", "definition": "A barrier is the step in energy that a carrier meets in passing from the first layer into the second, as the mean of the superlattice's two interfaces. For electrons it is the second layer's conduction edge less the first's, and for holes the first layer's valence edge less the second's.", "barriers_eV": {"HSE06": {"electrons": -0.396, "holes": -0.175}, "HSE06 with spin–orbit coupling": {"electrons": -0.396, "holes": -0.176}}, "alignment_as_calculated": "of type I, with both carriers in the second layer, though its smaller barrier is near enough to zero for the method's error to change the type", "fields_along_0001_in_the_superlattices_layers_MV_per_cm": [1.5, -1.7], "first_layer": {"material": "Mg0.1875Zn0.8125O", "cell": "one special quasirandom structure of 32 atoms", "unstrained_a_by_Vegards_law_A": 3.229, "mean_strain_in_plane_percent": 0.68, "strain_along_growth_axis_percent": -1.04, "mean_tensile_stress_in_plane_GPa": 0.8, "mean_bond_lengths_A": {"Mg–O": 1.962, "Zn–O": 1.975}, "band_gap_eV": {"HSE06": 2.884, "HSE06 with spin–orbit coupling": 2.865}, "HSE06_valleys_above_conduction_edge_eV": {"Γ": [0.0], "U": [4.63, 4.61, 4.63], "M": [5.17, 5.14, 5.17], "K": [6.51]}, "r2SCAN_splitting_of_top_two_valence_bands_by_strain_and_the_cells_low_symmetry_eV": 0.037, "structure_before_relaxing": {"cell_A": [[6.502, 0.0, 0.0], [-3.251, 5.631, 0.0], [0.0, 0.0, 10.38]], "symbols": ["Mg", "O", "Zn", "O", "Zn", "O", "Zn", "O", "Zn", "O", "Zn", "O", "Zn", "O", "Zn", "O", "Mg", "O", "Zn", "O", "Zn", "O", "Zn", "O", "Zn", "O", "Mg", "O", "Zn", "O", "Zn", "O"], "positions_A": [[-0.0, 1.877, 1.297], [-0.0, 1.877, 3.244], [1.626, 0.938, 3.892], [1.626, 0.938, 0.649], [-0.0, 1.877, 6.487], [-0.0, 1.877, 8.433], [1.626, 0.938, 9.082], [1.626, 0.938, 5.839], [-1.626, 4.692, 1.297], [-1.626, 4.692, 3.244], [-0.0, 3.754, 3.892], [-0.0, 3.754, 0.649], [-1.626, 4.692, 6.487], [-1.626, 4.692, 8.433], [-0.0, 3.754, 9.082], [-0.0, 3.754, 5.839], [3.251, 1.877, 1.297], [3.251, 1.877, 3.244], [4.876, 0.938, 3.892], [4.876, 0.938, 0.649], [3.251, 1.877, 6.487], [3.251, 1.877, 8.433], [4.876, 0.938, 9.082], [4.876, 0.938, 5.839], [1.626, 4.692, 1.297], [1.626, 4.692, 3.244], [3.251, 3.754, 3.892], [3.251, 3.754, 0.649], [1.626, 4.692, 6.487], [1.626, 4.692, 8.433], [3.251, 3.754, 9.082], [3.251, 3.754, 5.839]]}, "structure_after_relaxing": {"cell_A": [[6.502, 0.0, 0.0], [-3.251, 5.631, 0.0], [0.0, 0.0, 10.313]], "symbols": ["Mg", "O", "Zn", "O", "Zn", "O", "Zn", "O", "Zn", "O", "Zn", "O", "Zn", "O", "Zn", "O", "Mg", "O", "Zn", "O", "Zn", "O", "Zn", "O", "Zn", "O", "Mg", "O", "Zn", "O", "Zn", "O"], "positions_A": [[-0.0, 1.853, 1.251], [0.0, 1.877, 3.225], [1.637, 0.949, 3.843], [1.625, 0.936, 0.669], [0.0, 1.882, 6.425], [0.0, 1.877, 8.41], [1.624, 0.93, 9.003], [1.629, 0.945, 5.828], [-1.618, 4.695, 1.264], [-1.631, 4.697, 3.251], [0.0, 3.758, 3.837], [-0.0, 3.733, 0.673], [-1.63, 4.694, 6.42], [-1.628, 4.688, 8.401], [-0.0, 3.76, 9.006], [0.0, 3.757, 5.823], [3.251, 1.85, 1.249], [3.251, 1.895, 3.221], [4.865, 0.949, 3.843], [4.876, 0.936, 0.669], [3.251, 1.89, 6.438], [3.251, 1.881, 8.42], [4.878, 0.929, 9.003], [4.874, 0.945, 5.828], [1.617, 4.695, 1.264], [1.631, 4.697, 3.251], [3.251, 3.759, 3.837], [3.251, 3.736, 0.692], [1.63, 4.693, 6.42], [1.628, 4.688, 8.401], [3.251, 3.762, 9.024], [3.251, 3.757, 5.806]]}}, "second_layer": {"material": "Cd0.0625Zn0.9375O", "cell": "one special quasirandom structure of 32 atoms", "unstrained_a_by_Vegards_law_A": 3.251, "mean_strain_in_plane_percent": 0.0, "strain_along_growth_axis_percent": -0.15, "mean_tensile_stress_in_plane_GPa": -0.2, "mean_bond_lengths_A": {"Cd–O": 2.155, "Zn–O": 1.973}, "band_gap_eV": {"HSE06": 2.313, "HSE06 with spin–orbit coupling": 2.293}, "HSE06_valleys_above_conduction_edge_eV": {"Γ": [0.0], "U": [4.79, 4.79, 4.79], "M": [5.26, 5.26, 5.26], "K": [6.76]}, "r2SCAN_splitting_of_top_two_valence_bands_by_strain_and_the_cells_low_symmetry_eV": 0.034, "structure_before_relaxing": {"cell_A": [[6.502, 0.0, 0.0], [-3.251, 5.631, 0.0], [0.0, 0.0, 10.506]], "symbols": ["Cd", "O", "Zn", "O", "Zn", "O", "Zn", "O", "Zn", "O", "Zn", "O", "Zn", "O", "Zn", "O", "Zn", "O", "Zn", "O", "Zn", "O", "Zn", "O", "Zn", "O", "Zn", "O", "Zn", "O", "Zn", "O"], "positions_A": [[-0.0, 1.877, 1.313], [-0.0, 1.877, 3.283], [1.626, 0.938, 3.94], [1.626, 0.938, 0.657], [-0.0, 1.877, 6.566], [-0.0, 1.877, 8.536], [1.626, 0.938, 9.193], [1.626, 0.938, 5.91], [-1.626, 4.692, 1.313], [-1.626, 4.692, 3.283], [-0.0, 3.754, 3.94], [-0.0, 3.754, 0.657], [-1.626, 4.692, 6.566], [-1.626, 4.692, 8.536], [-0.0, 3.754, 9.193], [-0.0, 3.754, 5.91], [3.251, 1.877, 1.313], [3.251, 1.877, 3.283], [4.876, 0.938, 3.94], [4.876, 0.938, 0.657], [3.251, 1.877, 6.566], [3.251, 1.877, 8.536], [4.876, 0.938, 9.193], [4.876, 0.938, 5.91], [1.626, 4.692, 1.313], [1.626, 4.692, 3.283], [3.251, 3.754, 3.94], [3.251, 3.754, 0.657], [1.626, 4.692, 6.566], [1.626, 4.692, 8.536], [3.251, 3.754, 9.193], [3.251, 3.754, 5.91]]}, "structure_after_relaxing": {"cell_A": [[6.502, 0.0, 0.0], [-3.251, 5.631, 0.0], [0.0, 0.0, 10.49]], "symbols": ["Cd", "O", "Zn", "O", "Zn", "O", "Zn", "O", "Zn", "O", "Zn", "O", "Zn", "O", "Zn", "O", "Zn", "O", "Zn", "O", "Zn", "O", "Zn", "O", "Zn", "O", "Zn", "O", "Zn", "O", "Zn", "O"], "positions_A": [[0.0, 1.877, 1.352], [-0.0, 1.877, 3.528], [1.656, 0.921, 3.974], [1.737, 0.874, 0.581], [-0.0, 1.877, 6.53], [0.0, 1.877, 8.526], [1.638, 0.931, 9.109], [1.637, 0.932, 5.948], [-1.62, 4.695, 1.293], [-1.62, 4.696, 3.284], [-0.0, 3.79, 3.974], [-0.0, 3.882, 0.581], [-1.642, 4.683, 6.547], [-1.645, 4.681, 8.515], [-0.0, 3.769, 9.109], [0.0, 3.768, 5.948], [3.251, 1.871, 1.293], [3.251, 1.871, 3.284], [4.846, 0.921, 3.974], [4.765, 0.874, 0.581], [3.251, 1.896, 6.547], [3.251, 1.9, 8.515], [4.864, 0.931, 9.109], [4.864, 0.932, 5.948], [1.62, 4.695, 1.293], [1.62, 4.696, 3.284], [3.251, 3.754, 3.9], [3.251, 3.754, 0.69], [1.642, 4.683, 6.547], [1.645, 4.681, 8.515], [3.251, 3.754, 9.19], [3.251, 3.754, 5.878]]}}, "superlattice_before_relaxing": {"cell_A": [[6.502, 0.0, 0.0], [-3.251, 5.631, 0.0], [0.0, 0.0, 31.205]], "symbols": ["Mg", "O", "Zn", "O", "Zn", "O", "Zn", "O", "Zn", "O", "Zn", "O", "Zn", "O", "Zn", "O", "Mg", "O", "Zn", "O", "Zn", "O", "Zn", "O", "Zn", "O", "Mg", "O", "Zn", "O", "Zn", "O", "Mg", "O", "Zn", "O", "Zn", "O", "Zn", "O", "Mg", "O", "Zn", "O", "Zn", "O", "Mg", "O", "Cd", "O", "Zn", "O", "Zn", "O", "Zn", "O", "Zn", "O", "Zn", "O", "Zn", "O", "Zn", "O", "Zn", "O", "Zn", "O", "Zn", "O", "Zn", "O", "Zn", "O", "Zn", "O", "Zn", "O", "Zn", "O", "Cd", "O", "Zn", "O", "Zn", "O", "Zn", "O", "Zn", "O", "Zn", "O", "Zn", "O", "Zn", "O"], "positions_A": [[-0.0, 1.853, 1.251], [-0.0, 1.877, 3.225], [1.637, 0.949, 3.843], [1.625, 0.936, 0.669], [0.0, 1.882, 6.425], [0.0, 1.877, 8.41], [1.624, 0.93, 9.003], [1.629, 0.945, 5.828], [-1.618, 4.695, 1.264], [-1.631, 4.697, 3.251], [0.0, 3.758, 3.837], [-0.0, 3.733, 0.673], [-1.63, 4.694, 6.42], [-1.628, 4.688, 8.401], [-0.0, 3.76, 9.006], [0.0, 3.757, 5.823], [3.251, 1.85, 1.249], [3.251, 1.895, 3.221], [4.865, 0.949, 3.843], [4.876, 0.936, 0.669], [3.251, 1.89, 6.438], [3.251, 1.881, 8.42], [4.878, 0.929, 9.003], [4.874, 0.945, 5.828], [1.617, 4.695, 1.264], [1.631, 4.697, 3.251], [3.251, 3.759, 3.837], [3.251, 3.736, 0.692], [1.63, 4.693, 6.42], [1.628, 4.688, 8.401], [3.251, 3.762, 9.024], [3.251, 3.757, 5.806], [-0.0, 1.853, 11.564], [-0.0, 1.877, 13.538], [1.637, 0.949, 14.157], [1.625, 0.936, 10.982], [-1.618, 4.695, 11.577], [-1.631, 4.697, 13.564], [0.0, 3.758, 14.15], [-0.0, 3.733, 10.986], [3.251, 1.85, 11.562], [3.251, 1.895, 13.534], [4.865, 0.949, 14.157], [4.876, 0.936, 10.982], [1.617, 4.695, 11.577], [1.631, 4.697, 13.564], [3.251, 3.759, 14.15], [3.251, 3.736, 11.005], [0.0, 1.877, 16.821], [-0.0, 1.877, 18.997], [1.656, 0.921, 19.443], [1.737, 0.874, 16.051], [-0.0, 1.877, 22.0], [0.0, 1.877, 23.996], [1.638, 0.931, 24.579], [1.637, 0.932, 21.418], [-1.62, 4.695, 16.762], [-1.62, 4.696, 18.754], [-0.0, 3.79, 19.444], [-0.0, 3.882, 16.051], [-1.642, 4.683, 22.016], [-1.645, 4.681, 23.985], [-0.0, 3.769, 24.579], [0.0, 3.768, 21.418], [3.251, 1.871, 16.762], [3.251, 1.871, 18.754], [4.846, 0.921, 19.444], [4.765, 0.874, 16.051], [3.251, 1.896, 22.016], [3.251, 1.9, 23.985], [4.864, 0.931, 24.579], [4.864, 0.932, 21.418], [1.62, 4.695, 16.762], [1.62, 4.696, 18.754], [3.251, 3.754, 19.369], [3.251, 3.754, 16.16], [1.642, 4.683, 22.016], [1.645, 4.681, 23.985], [3.251, 3.754, 24.66], [3.251, 3.754, 21.348], [0.0, 1.877, 27.311], [-0.0, 1.877, 29.487], [1.656, 0.921, 29.933], [1.737, 0.874, 26.541], [-1.62, 4.695, 27.252], [-1.62, 4.696, 29.244], [-0.0, 3.79, 29.933], [-0.0, 3.882, 26.541], [3.251, 1.871, 27.252], [3.251, 1.871, 29.244], [4.846, 0.921, 29.933], [4.765, 0.874, 26.541], [1.62, 4.695, 27.252], [1.62, 4.696, 29.244], [3.251, 3.754, 29.859], [3.251, 3.754, 26.65]]}, "superlattice_after_relaxing": {"cell_A": [[6.502, 0.0, 0.0], [-3.251, 5.631, 0.0], [0.0, 0.0, 31.205]], "symbols": ["Mg", "O", "Zn", "O", "Zn", "O", "Zn", "O", "Zn", "O", "Zn", "O", "Zn", "O", "Zn", "O", "Mg", "O", "Zn", "O", "Zn", "O", "Zn", "O", "Zn", "O", "Mg", "O", "Zn", "O", "Zn", "O", "Mg", "O", "Zn", "O", "Zn", "O", "Zn", "O", "Mg", "O", "Zn", "O", "Zn", "O", "Mg", "O", "Cd", "O", "Zn", "O", "Zn", "O", "Zn", "O", "Zn", "O", "Zn", "O", "Zn", "O", "Zn", "O", "Zn", "O", "Zn", "O", "Zn", "O", "Zn", "O", "Zn", "O", "Zn", "O", "Zn", "O", "Zn", "O", "Cd", "O", "Zn", "O", "Zn", "O", "Zn", "O", "Zn", "O", "Zn", "O", "Zn", "O", "Zn", "O"], "positions_A": [[-0.0, 1.862, 1.222], [0.0, 1.874, 3.195], [1.63, 0.946, 3.837], [1.642, 0.934, 0.693], [0.0, 1.879, 6.426], [0.0, 1.877, 8.403], [1.624, 0.933, 9.007], [1.627, 0.944, 5.816], [-1.633, 4.691, 1.284], [-1.64, 4.686, 3.26], [0.0, 3.748, 3.833], [-0.0, 3.756, 0.694], [-1.626, 4.694, 6.421], [-1.623, 4.693, 8.394], [0.0, 3.758, 9.006], [0.001, 3.754, 5.813], [3.251, 1.864, 1.277], [3.251, 1.9, 3.231], [4.872, 0.946, 3.837], [4.859, 0.934, 0.693], [3.251, 1.884, 6.433], [3.251, 1.877, 8.408], [4.879, 0.933, 9.007], [4.876, 0.944, 5.816], [1.632, 4.691, 1.284], [1.64, 4.686, 3.26], [3.251, 3.753, 3.86], [3.251, 3.731, 0.654], [1.627, 4.694, 6.421], [1.624, 4.693, 8.394], [3.251, 3.762, 9.002], [3.252, 3.756, 5.813], [0.0, 1.866, 11.574], [0.0, 1.878, 13.541], [1.653, 0.935, 14.114], [1.622, 0.951, 10.981], [-1.626, 4.699, 11.557], [-1.65, 4.683, 13.53], [0.0, 3.778, 14.112], [0.0, 3.736, 10.979], [3.251, 1.866, 11.549], [3.251, 1.912, 13.502], [4.849, 0.935, 14.114], [4.88, 0.951, 10.981], [1.627, 4.699, 11.557], [1.65, 4.683, 13.53], [3.251, 3.754, 14.164], [3.251, 3.738, 10.97], [-0.0, 1.878, 16.833], [-0.0, 1.878, 19.01], [1.656, 0.921, 19.451], [1.739, 0.877, 16.079], [-0.0, 1.877, 22.002], [-0.0, 1.875, 24.002], [1.637, 0.931, 24.583], [1.637, 0.932, 21.427], [-1.629, 4.693, 16.773], [-1.621, 4.697, 18.767], [-0.0, 3.791, 19.45], [-0.0, 3.885, 16.079], [-1.641, 4.684, 22.022], [-1.644, 4.681, 23.992], [-0.0, 3.766, 24.581], [-0.0, 3.768, 21.427], [3.251, 1.884, 16.777], [3.251, 1.873, 18.77], [4.845, 0.921, 19.451], [4.762, 0.877, 16.079], [3.251, 1.895, 22.021], [3.251, 1.896, 23.992], [4.865, 0.931, 24.583], [4.864, 0.932, 21.427], [1.629, 4.693, 16.773], [1.62, 4.696, 18.767], [3.251, 3.756, 19.377], [3.251, 3.756, 16.148], [1.641, 4.683, 22.022], [1.643, 4.681, 23.992], [3.251, 3.753, 24.652], [3.251, 3.754, 21.359], [-0.0, 1.875, 27.318], [-0.0, 1.873, 29.501], [1.659, 0.908, 29.928], [1.736, 0.874, 26.548], [-1.623, 4.692, 27.244], [-1.624, 4.687, 29.239], [-0.0, 3.795, 29.929], [-0.0, 3.878, 26.545], [3.251, 1.872, 27.251], [3.251, 1.871, 29.248], [4.842, 0.908, 29.928], [4.766, 0.874, 26.548], [1.623, 4.692, 27.244], [1.624, 4.687, 29.239], [3.251, 3.755, 29.869], [3.251, 3.751, 26.644]]}, "run_times": ["r²SCAN+rVV10 relaxation of a strained layer in VASP, 2 runs (32 atoms): 1,603 to 2,054 s each on 16 vCPUs (AMD EPYC).", "r²SCAN and HSE06 levels of a strained layer in VASP, 2 runs (32 atoms): 4,242 to 5,018 s each on 16 vCPUs (AMD EPYC).", "r²SCAN levels of a strained layer, without and with spin–orbit coupling, in VASP, 2 runs (32 atoms): 731 to 948 s each on 16 vCPUs (AMD EPYC).", "r²SCAN relaxation of the superlattice in VASP, 2 runs (96 atoms): 3,066 to 3,158 s each on 60 vCPUs (AMD EPYC, Intel Xeon)."]}